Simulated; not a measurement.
{"material": "amorphous B₀.₅Ti₀.₅O₁.₀₇N₀.₄₆ on SiGe₃", "family": "amorphous insulators on silicon, germanium and other cubic channels", "design": {"channel": "SiGe3", "host": "B", "guest": "Ti", "share": 0.5, "nitrogen": 0.3}, "what": "one periodic stack of amorphous B₀.₅Ti₀.₅O₁.₀₇N₀.₄₆ and SiGe₃(001), with two interfaces", "formula": "Ti29B29Ge64N31O71Si24", "method": "A stack is periodic, with two abrupt interfaces on SiGe₃(001), and has no native oxide, interlayer, hydrogen or fixed charge. The insulator has just enough extra anions to take the electrons of the faces' cut bonds. The channel is an unstrained, ordered cell of eight atoms, and not a random alloy. The insulator was melted and quenched between the faces by the learned potential PET-MAD, with every mass set to 25 u, under restraints that keep the channel whole, its back bonds free of anions, the anions apart and the film unpolarised. Then r²SCAN relaxed it for up to about eight steps at one k-point, with the channel's inner planes held, and lined up the two sides by the potentials at their atoms. The insulator's edges are medians over 6 cells of the glass alone, which PET-MAD quenched and r²SCAN relaxed. They are from PBE0 with 1/ε∞ of exact exchange, in one snapshot of PET-MAD's zero-point and 300 K vibrations. The channel's edges are HSE06's at r²SCAN's lattice, with the valence edge raised as spin–orbit coupling raises r²SCAN's. The code is our DFT code, but for the channel's lattice and spin–orbit shift and the glass's ε∞, which are VASP's.", "check_against_measurements": {"summary": "This method failed its check, against internal photoemission from one group on 12 channels and photoemission from seven groups on silicon. Between channels, a change in the insulator's conduction edge over the channel's valence edge was 0.68 eV off (root mean square), where 0.5 was allowed and predicting no change gives 0.70. A change of insulator was 0.69 eV off for electrons, against 0.64, and 0.87 for holes, against 0.92. Without silica, both were about twice as far off as predicting no change. Against internal photoemission, the conduction edges of insulators other than silica lay 0.5 eV too low on silicon, on average, and 0.5 eV too high on germanium. Barriers for holes were 0.7 eV too high on average, and Al₂O₃'s and HfO₂'s on silicon 0.9 to 2.3 eV too high. Nine of the alloy channels weren't compared, SiGe among them. The channel's gap, which the barrier for electrons subtracts, is unchecked, as are the density, the permittivity and the bonds.", "properties": {}}, "caveats": ["The potential feels no long-range field, and it sets where the ions near the interface end up, and so the interface's dipole. Melting eight pairs again in r²SCAN moved their mean barriers by up to 0.7 eV, and the standard errors leave that out.", "A stack has a gap if r²SCAN gives it over 0.3 eV at its one k-point. The others are averaged in, and the mean is unsound if they are the majority.", "By our own rule, a cell is partly crystallised if its cations' strongest Bragg peak is over half a perfect crystal's. Glassy ones have 0.15 to 0.4 of it, and some lie between.", "The hybrid's gaps of these glasses can miss those of real films by about 2 eV either way. Silica's is 9.9 eV against a measured 8.9 (Afanas'ev and Stesmans, 2000)."], "this_stack": {"electron_barrier_ev": 0.182, "hole_barrier_ev": 3.069, "r2scan_gap_at_one_k_point_ev": 0.173}, "mean_of_all_stacks": {"electron_barrier_ev": 1.138, "hole_barrier_ev": 2.112, "percent_with_a_gap": 60.0}, "partly_crystallised": false, "strongest_bragg_peak_of_the_cations": 0.169, "mean_atom_of_the_channel_faces": {"bonds_to_insulator_anions": 2.062, "bonds_to_insulator_cations": 0.25, "bonds_along_the_face": 0.0, "share_with_under_four_bonds": 0.0}, "largest_force_left_ev_angstrom": 0.102, "quench_ps": 14.4, "structure_from_learned_potential": {"lattice_angstrom": [[11.229, 0.0, 0.0], [0.0, 11.229, 0.0], [0.0, 0.0, 32.105]], "sites_fractional": [["Ge", 0.9898, 0.9854, 0.4354], ["Ge", 0.2717, 0.2714, 0.4341], ["Ge", 0.002, 0.5084, 0.4355], ["Ge", 0.2134, 0.7224, 0.4367], ["Ge", 0.5312, 0.0295, 0.4409], ["Ge", 0.7323, 0.2445, 0.4348], ["Ge", 0.4914, 0.4799, 0.4273], ["Ge", 0.7678, 0.788, 0.4365], ["Ge", 0.3762, 0.1188, 0.394], ["Ge", 0.3661, 0.6245, 0.3927], ["Ge", 0.874, 0.1259, 0.3939], ["Ge", 0.8628, 0.6264, 0.3945], ["Si", 0.1246, 0.3776, 0.3929], ["Si", 0.1214, 0.8697, 0.3918], ["Si", 0.6256, 0.3692, 0.3864], ["Si", 0.6288, 0.8904, 0.3925], ["Si", 0.2482, 0.9956, 0.3513], ["Si", 0.2462, 0.4987, 0.3495], ["Si", 0.7515, 0.0044, 0.3492], ["Si", 0.7483, 0.4996, 0.3493], ["Ge", 0.0018, 0.2506, 0.351], ["Ge", 0.9954, 0.7469, 0.3499], ["Ge", 0.4964, 0.244, 0.3481], ["Ge", 0.5013, 0.7546, 0.3522], ["Ge", 0.1264, 0.1236, 0.306], ["Ge", 0.3736, 0.3764, 0.306], ["Ge", 0.1264, 0.6236, 0.306], ["Ge", 0.3736, 0.8764, 0.306], ["Ge", 0.6264, 0.1236, 0.306], ["Ge", 0.8736, 0.3764, 0.306], ["Ge", 0.6264, 0.6236, 0.306], ["Ge", 0.8736, 0.8764, 0.306], ["Ge", 0.0014, 0.9986, 0.2613], ["Ge", 0.2486, 0.2514, 0.2613], ["Ge", 0.0014, 0.4986, 0.2613], ["Ge", 0.2486, 0.7514, 0.2613], ["Ge", 0.5014, 0.9986, 0.2613], ["Ge", 0.7486, 0.2514, 0.2613], ["Ge", 0.5014, 0.4986, 0.2613], ["Ge", 0.7486, 0.7514, 0.2613], ["Ge", 0.3736, 0.1236, 0.2176], ["Ge", 0.3736, 0.6236, 0.2176], ["Ge", 0.8736, 0.1236, 0.2176], ["Ge", 0.8736, 0.6236, 0.2176], ["Si", 0.1264, 0.3764, 0.2176], ["Si", 0.1264, 0.8764, 0.2176], ["Si", 0.6264, 0.3764, 0.2176], ["Si", 0.6264, 0.8764, 0.2176], ["Si", 0.2486, 0.9986, 0.1749], ["Si", 0.2486, 0.4986, 0.1749], ["Si", 0.7486, 0.9986, 0.1749], ["Si", 0.7486, 0.4986, 0.1749], ["Ge", 0.0014, 0.2514, 0.1749], ["Ge", 0.0014, 0.7514, 0.1749], ["Ge", 0.5014, 0.2514, 0.1749], ["Ge", 0.5014, 0.7514, 0.1749], ["Ge", 0.1264, 0.1236, 0.1312], ["Ge", 0.3736, 0.3764, 0.1312], ["Ge", 0.1264, 0.6236, 0.1312], ["Ge", 0.3736, 0.8764, 0.1312], ["Ge", 0.6264, 0.1236, 0.1312], ["Ge", 0.8736, 0.3764, 0.1312], ["Ge", 0.6264, 0.6236, 0.1312], ["Ge", 0.8736, 0.8764, 0.1312], ["Ge", 0.0013, 0.9989, 0.0868], ["Ge", 0.2534, 0.2461, 0.0895], ["Ge", 0.0064, 0.4957, 0.0871], ["Ge", 0.2512, 0.7469, 0.0847], ["Ge", 0.4988, 0.0055, 0.0876], ["Ge", 0.7526, 0.2482, 0.0833], ["Ge", 0.5103, 0.5026, 0.0832], ["Ge", 0.7425, 0.7492, 0.085], ["Ge", 0.3558, 0.11, 0.0445], ["Ge", 0.3751, 0.6209, 0.0377], ["Ge", 0.8788, 0.1132, 0.0388], ["Ge", 0.869, 0.6091, 0.0449], ["Si", 0.1456, 0.3768, 0.0468], ["Si", 0.1274, 0.8792, 0.0442], ["Si", 0.6436, 0.3838, 0.0381], ["Si", 0.618, 0.8854, 0.0429], ["Si", 0.225, 0.9722, 0.9862], ["Si", 0.2771, 0.4673, 0.997], ["Si", 0.7634, 0.9671, 0.9973], ["Si", 0.8123, 0.4644, 0.9916], ["Ge", 0.0244, 0.2522, 0.0039], ["Ge", 0.9742, 0.762, 0.0074], ["Ge", 0.4806, 0.2632, 0.0121], ["Ge", 0.461, 0.7965, 0.9983], ["O", 0.5745, 0.6788, 0.5775], ["O", 0.8608, 0.7276, 0.6251], ["N", 0.3209, 0.5612, 0.5961], ["O", 0.7659, 0.1111, 0.5545], ["B", 0.3487, 0.3984, 0.694], ["B", 0.6593, 0.2239, 0.7451], ["Ti", 0.6093, 0.8707, 0.9105], ["N", 0.534, 0.4799, 0.7984], ["B", 0.793, 0.2977, 0.798], ["Ti", 0.1114, 0.2029, 0.6158], ["O", 0.668, 0.7542, 0.4784], ["Ti", 0.0121, 0.9695, 0.7654], ["O", 0.4467, 0.6119, 0.732], ["O", 0.3428, 0.8904, 0.9773], ["O", 0.246, 0.7079, 0.6796], ["B", 0.3541, 0.266, 0.612], ["N", 0.146, 0.8713, 0.7534], ["O", 0.3764, 0.3165, 0.724], ["Ti", 0.4179, 0.4047, 0.8296], ["N", 0.2434, 0.2153, 0.488], ["O", 0.8448, 0.8472, 0.9871], ["O", 0.2648, 0.8063, 0.4791], ["Ti", 0.859, 0.1688, 0.6856], ["B", 0.7949, 0.4544, 0.9062], ["O", 0.8928, 0.8777, 0.7467], ["Ti", 0.8592, 0.7188, 0.7453], ["O", 0.459, 0.9701, 0.4857], ["B", 0.6247, 0.5811, 0.5591], ["O", 0.8544, 0.7085, 0.8055], ["N", 0.9309, 0.9728, 0.8235], ["B", 0.0641, 0.5773, 0.5], ["N", 0.4502, 0.4679, 0.6754], ["N", 0.5872, 0.7615, 0.7823], ["O", 0.9875, 0.6929, 0.7052], ["N", 0.1969, 0.5365, 0.9605], ["Ti", 0.7965, 0.4423, 0.7195], ["O", 0.6855, 0.3883, 0.9], ["O", 0.8928, 0.3215, 0.7133], ["O", 0.4813, 0.6755, 0.5019], ["N", 0.423, 0.2249, 0.8173], ["Ti", 0.2501, 0.5675, 0.6486], ["N", 0.7763, 0.3204, 0.4835], ["Ti", 0.3932, 0.8733, 0.8667], ["O", 0.9251, 0.0124, 0.9359], ["Ti", 0.0585, 0.4971, 0.5808], ["O", 0.8552, 0.0342, 0.6566], ["N", 0.0836, 0.5725, 0.6318], ["O", 0.4527, 0.2841, 0.6356], ["O", 0.2894, 0.7488, 0.8793], ["N", 0.7912, 0.5356, 0.9452], ["O", 0.0111, 0.2391, 0.8521], ["O", 0.0776, 0.0779, 0.4697], ["B", 0.5168, 0.3824, 0.6495], ["O", 0.6332, 0.3921, 0.6411], ["O", 0.819, 0.5569, 0.8747], ["B", 0.5844, 0.665, 0.4793], ["O", 0.5474, 0.7826, 0.9503], ["O", 0.8667, 0.5408, 0.7588], ["Ti", 0.3713, 0.3207, 0.5091], ["B", 0.6177, 0.1297, 0.9477], ["O", 0.3413, 0.0588, 0.7568], ["O", 0.2303, 0.1098, 0.9681], ["N", 0.3453, 0.7862, 0.8077], ["N", 0.9084, 0.3694, 0.9016], ["O", 0.098, 0.0106, 0.892], ["O", 0.7708, 0.8095, 0.8989], ["Ti", 0.4222, 0.6683, 0.5558], ["B", 0.6148, 0.4374, 0.7665], ["O", 0.0495, 0.5287, 0.8301], ["O", 0.1013, 0.6028, 0.5392], ["B", 0.9281, 0.3253, 0.8606], ["O", 0.3367, 0.0097, 0.842], ["O", 0.1019, 0.341, 0.5881], ["N", 0.7103, 0.0268, 0.9469], ["O", 0.5628, 0.1683, 0.7615], ["B", 0.7921, 0.8271, 0.6197], ["B", 0.5289, 0.1664, 0.8029], ["O", 0.9712, 0.7386, 0.8768], ["N", 0.3977, 0.3691, 0.4537], ["N", 0.5268, 0.2775, 0.5301], ["Ti", 0.8666, 0.6736, 0.9194], ["O", 0.8983, 0.4706, 0.5806], ["Ti", 0.819, 0.4435, 0.5213], ["B", 0.105, 0.6064, 0.9583], ["B", 0.6233, 0.7835, 0.7403], ["Ti", 0.8927, 0.5388, 0.8215], ["O", 0.8415, 0.239, 0.6297], ["O", 0.5966, 0.1036, 0.8306], ["O", 0.0192, 0.0959, 0.5899], ["O", 0.5483, 0.4816, 0.5617], ["N", 0.9178, 0.359, 0.979], ["O", 0.334, 0.3393, 0.5776], ["O", 0.2586, 0.3666, 0.7982], ["B", 0.0433, 0.9829, 0.9283], ["O", 0.7113, 0.1783, 0.7109], ["O", 0.8326, 0.4989, 0.6634], ["O", 0.1629, 0.2214, 0.737], ["Ti", 0.8704, 0.8231, 0.847], ["B", 0.1939, 0.1911, 0.9375], ["Ti", 0.3069, 0.2246, 0.7635], ["N", 0.6406, 0.1312, 0.4632], ["O", 0.8131, 0.1758, 0.7961], ["Ti", 0.2737, 0.9494, 0.7887], ["Ti", 0.1897, 0.5123, 0.8024], ["N", 0.1095, 0.6173, 0.4599], ["O", 0.7245, 0.576, 0.5358], ["N", 0.0791, 0.2517, 0.9461], ["B", 0.0762, 0.1785, 0.7131], ["N", 0.7146, 0.3459, 0.5617], ["O", 0.58, 0.1516, 0.9866], ["Ti", 0.0441, 0.0841, 0.846], ["N", 0.8561, 0.3722, 0.8255], ["B", 0.1782, 0.1034, 0.4932], ["O", 0.1071, 0.9264, 0.9581], ["B", 0.6691, 0.8157, 0.6845], ["Ti", 0.9387, 0.6198, 0.6544], ["Ti", 0.3346, 0.9068, 0.5137], ["O", 0.2743, 0.1783, 0.6192], ["N", 0.5489, 0.8028, 0.859], ["N", 0.7213, 0.7294, 0.7147], ["N", 0.622, 0.4836, 0.7251], ["O", 0.3292, 0.4802, 0.527], ["Ti", 0.7788, 0.38, 0.6144], ["O", 0.8234, 0.9049, 0.59], ["Ti", 0.6843, 0.2056, 0.5178], ["B", 0.972, 0.3304, 0.9381], ["N", 0.3267, 0.5746, 0.83], ["B", 0.5873, 0.3204, 0.8996], ["O", 0.6945, 0.8473, 0.6456], ["O", 0.2775, 0.1999, 0.9046], ["O", 0.2228, 0.0223, 0.5212], ["B", 0.5118, 0.5274, 0.7096], ["N", 0.5685, 0.198, 0.9131], ["O", 0.7127, 0.8966, 0.8228], ["O", 0.8832, 0.882, 0.458], ["B", 0.6135, 0.8207, 0.8209], ["O", 0.8046, 0.0957, 0.8826], ["O", 0.1402, 0.0581, 0.8015], ["N", 0.7029, 0.3355, 0.7679], ["O", 0.9878, 0.1024, 0.7288], ["B", 0.8169, 0.0464, 0.921], ["N", 0.9668, 0.4917, 0.4929], ["O", 0.4771, 0.9849, 0.9032], ["O", 0.3786, 0.3684, 0.9836], ["B", 0.3279, 0.4615, 0.569], ["Ti", 0.7596, 0.0591, 0.8297], ["O", 0.0584, 0.2015, 0.6714], ["N", 0.0083, 0.6797, 0.9578], ["Ti", 0.8587, 0.0625, 0.5978], ["O", 0.4806, 0.3599, 0.8804], ["O", 0.1744, 0.5988, 0.7553], ["B", 0.5893, 0.3681, 0.5518], ["Ti", 0.4577, 0.6477, 0.7868], ["O", 0.3647, 0.8142, 0.5609], ["O", 0.6017, 0.5634, 0.4559], ["Ti", 0.4231, 0.1518, 0.8802], ["B", 0.3089, 0.7009, 0.8407], ["O", 0.2393, 0.4238, 0.6792], ["Ti", 0.1479, 0.7272, 0.7233], ["O", 0.5778, 0.861, 0.7101]]}, "structure_after_r2scan": {"lattice_angstrom": [[11.229, 0.0, 0.0], [0.0, 11.229, 0.0], [0.0, 0.0, 32.105]], "sites_fractional": [["Ge", 0.9921, 0.9858, 0.4351], ["Ge", 0.2716, 0.2747, 0.4339], ["Ge", 0.0011, 0.5095, 0.4349], ["Ge", 0.2121, 0.7225, 0.4364], ["Ge", 0.5292, 0.0289, 0.44], ["Ge", 0.7311, 0.2434, 0.434], ["Ge", 0.4914, 0.4821, 0.4271], ["Ge", 0.7708, 0.7905, 0.4364], ["Ge", 0.375, 0.1211, 0.3945], ["Ge", 0.3664, 0.6266, 0.3934], ["Ge", 0.8755, 0.1267, 0.394], ["Ge", 0.8619, 0.6267, 0.3949], ["Si", 0.1243, 0.3794, 0.3932], ["Si", 0.1219, 0.8696, 0.3917], ["Si", 0.6246, 0.3705, 0.3867], ["Si", 0.6302, 0.8912, 0.3929], ["Si", 0.2488, 0.9961, 0.3509], ["Si", 0.2472, 0.5004, 0.3494], ["Si", 0.7519, 0.0051, 0.3489], ["Si", 0.7483, 0.4999, 0.349], ["Ge", 0.003, 0.2516, 0.3504], ["Ge", 0.9953, 0.7467, 0.3496], ["Ge", 0.4966, 0.2443, 0.3479], ["Ge", 0.5026, 0.7554, 0.352], ["Ge", 0.1264, 0.1236, 0.306], ["Ge", 0.3736, 0.3764, 0.306], ["Ge", 0.1264, 0.6236, 0.306], ["Ge", 0.3736, 0.8764, 0.306], ["Ge", 0.6264, 0.1236, 0.306], ["Ge", 0.8736, 0.3764, 0.306], ["Ge", 0.6264, 0.6236, 0.306], ["Ge", 0.8736, 0.8764, 0.306], ["Ge", 0.0014, 0.9986, 0.2613], ["Ge", 0.2486, 0.2514, 0.2613], ["Ge", 0.0014, 0.4986, 0.2613], ["Ge", 0.2486, 0.7514, 0.2613], ["Ge", 0.5014, 0.9986, 0.2613], ["Ge", 0.7486, 0.2514, 0.2613], ["Ge", 0.5014, 0.4986, 0.2613], ["Ge", 0.7486, 0.7514, 0.2613], ["Ge", 0.3736, 0.1236, 0.2176], ["Ge", 0.3736, 0.6236, 0.2176], ["Ge", 0.8736, 0.1236, 0.2176], ["Ge", 0.8736, 0.6236, 0.2176], ["Si", 0.1264, 0.3764, 0.2176], ["Si", 0.1264, 0.8764, 0.2176], ["Si", 0.6264, 0.3764, 0.2176], ["Si", 0.6264, 0.8764, 0.2176], ["Si", 0.2486, 0.9986, 0.1749], ["Si", 0.2486, 0.4986, 0.1749], ["Si", 0.7486, 0.9986, 0.1749], ["Si", 0.7486, 0.4986, 0.1749], ["Ge", 0.0014, 0.2514, 0.1749], ["Ge", 0.0014, 0.7514, 0.1749], ["Ge", 0.5014, 0.2514, 0.1749], ["Ge", 0.5014, 0.7514, 0.1749], ["Ge", 0.1264, 0.1236, 0.1312], ["Ge", 0.3736, 0.3764, 0.1312], ["Ge", 0.1264, 0.6236, 0.1312], ["Ge", 0.3736, 0.8764, 0.1312], ["Ge", 0.6264, 0.1236, 0.1312], ["Ge", 0.8736, 0.3764, 0.1312], ["Ge", 0.6264, 0.6236, 0.1312], ["Ge", 0.8736, 0.8764, 0.1312], ["Ge", 0.0001, 0.9982, 0.0872], ["Ge", 0.2533, 0.2455, 0.0897], ["Ge", 0.0054, 0.496, 0.0873], ["Ge", 0.2506, 0.7468, 0.0857], ["Ge", 0.497, 0.0063, 0.0879], ["Ge", 0.7515, 0.2484, 0.0835], ["Ge", 0.5103, 0.5031, 0.0834], ["Ge", 0.7415, 0.7483, 0.0851], ["Ge", 0.3535, 0.1087, 0.0439], ["Ge", 0.3724, 0.6199, 0.0382], ["Ge", 0.8769, 0.1124, 0.0386], ["Ge", 0.8672, 0.6079, 0.0442], ["Si", 0.1423, 0.3742, 0.0474], ["Si", 0.1254, 0.8769, 0.0451], ["Si", 0.6408, 0.3828, 0.0376], ["Si", 0.6149, 0.8848, 0.0432], ["Si", 0.2251, 0.9765, 0.9899], ["Si", 0.273, 0.4655, 0.9985], ["Si", 0.7612, 0.9657, 0.9986], ["Si", 0.8073, 0.4622, 0.9922], ["Ge", 0.0205, 0.2515, 0.0044], ["Ge", 0.9725, 0.7619, 0.0077], ["Ge", 0.4763, 0.2635, 0.0129], ["Ge", 0.4569, 0.796, 0.9996], ["O", 0.5689, 0.6752, 0.5768], ["O", 0.8502, 0.7208, 0.625], ["N", 0.3201, 0.5639, 0.5971], ["O", 0.764, 0.1087, 0.5549], ["B", 0.3469, 0.3952, 0.6927], ["B", 0.6535, 0.2193, 0.7444], ["Ti", 0.6063, 0.8701, 0.9123], ["N", 0.5266, 0.4717, 0.7982], ["B", 0.7879, 0.2906, 0.7977], ["Ti", 0.1061, 0.1947, 0.6154], ["O", 0.6706, 0.7544, 0.4779], ["Ti", 0.0102, 0.9635, 0.7662], ["O", 0.4423, 0.6036, 0.7324], ["O", 0.3381, 0.8878, 0.978], ["O", 0.2408, 0.7057, 0.6796], ["B", 0.3494, 0.2674, 0.6104], ["N", 0.1426, 0.8667, 0.7535], ["O", 0.3709, 0.313, 0.7233], ["Ti", 0.4114, 0.4001, 0.8303], ["N", 0.2443, 0.2188, 0.4881], ["O", 0.8424, 0.847, 0.9875], ["O", 0.2633, 0.8058, 0.4793], ["Ti", 0.8535, 0.1638, 0.6848], ["B", 0.7892, 0.4497, 0.9066], ["O", 0.8905, 0.8684, 0.7492], ["Ti", 0.8527, 0.7119, 0.7462], ["O", 0.4587, 0.9688, 0.4852], ["B", 0.6192, 0.5762, 0.5593], ["O", 0.8411, 0.6984, 0.8059], ["N", 0.9273, 0.9662, 0.8253], ["B", 0.0624, 0.5769, 0.4998], ["N", 0.4531, 0.4597, 0.6759], ["N", 0.5757, 0.7598, 0.7827], ["O", 0.9822, 0.6873, 0.7052], ["N", 0.1921, 0.5348, 0.9616], ["Ti", 0.7944, 0.4347, 0.72], ["O", 0.6783, 0.3851, 0.9006], ["O", 0.8903, 0.3122, 0.715], ["O", 0.4823, 0.6778, 0.5002], ["N", 0.4171, 0.2205, 0.8171], ["Ti", 0.2411, 0.5682, 0.6473], ["N", 0.7748, 0.3166, 0.4839], ["Ti", 0.3882, 0.87, 0.8694], ["O", 0.9199, 0.0117, 0.9351], ["Ti", 0.0523, 0.4899, 0.5791], ["O", 0.8483, 0.0279, 0.6568], ["N", 0.077, 0.5653, 0.6303], ["O", 0.4505, 0.2835, 0.6329], ["O", 0.2884, 0.7409, 0.8804], ["N", 0.7872, 0.5314, 0.945], ["O", 0.0008, 0.2277, 0.8532], ["O", 0.0785, 0.0814, 0.4693], ["B", 0.5166, 0.3773, 0.649], ["O", 0.6351, 0.3834, 0.6424], ["O", 0.8132, 0.5507, 0.8746], ["B", 0.587, 0.6655, 0.4784], ["O", 0.5433, 0.7801, 0.9506], ["O", 0.8653, 0.5339, 0.7588], ["Ti", 0.3708, 0.324, 0.5088], ["B", 0.611, 0.1258, 0.9478], ["O", 0.3385, 0.0537, 0.7579], ["O", 0.2305, 0.1104, 0.9677], ["N", 0.3352, 0.7794, 0.8082], ["N", 0.9019, 0.3641, 0.9018], ["O", 0.0965, 0.0004, 0.8935], ["O", 0.7659, 0.8039, 0.8988], ["Ti", 0.4188, 0.6688, 0.5534], ["B", 0.6112, 0.432, 0.7668], ["O", 0.0449, 0.522, 0.8297], ["O", 0.1021, 0.5968, 0.5392], ["B", 0.9196, 0.3166, 0.8612], ["O", 0.3325, 0.004, 0.8431], ["O", 0.0906, 0.332, 0.588], ["N", 0.7057, 0.0237, 0.9477], ["O", 0.557, 0.1639, 0.7611], ["B", 0.7817, 0.8206, 0.6199], ["B", 0.5224, 0.161, 0.8024], ["O", 0.9646, 0.7286, 0.8749], ["N", 0.3981, 0.3716, 0.4543], ["N", 0.5251, 0.2755, 0.5302], ["Ti", 0.8644, 0.6678, 0.92], ["O", 0.8921, 0.4713, 0.5805], ["Ti", 0.8153, 0.4419, 0.5201], ["B", 0.1018, 0.6058, 0.958], ["B", 0.6126, 0.7788, 0.7407], ["Ti", 0.8871, 0.5319, 0.8221], ["O", 0.8423, 0.2341, 0.6297], ["O", 0.5892, 0.0956, 0.8298], ["O", 0.0159, 0.0847, 0.5901], ["O", 0.5473, 0.4751, 0.5646], ["N", 0.9143, 0.3575, 0.9792], ["O", 0.3268, 0.3435, 0.577], ["O", 0.2528, 0.3601, 0.7976], ["B", 0.0397, 0.9824, 0.9304], ["O", 0.7039, 0.1766, 0.7094], ["O", 0.8344, 0.4944, 0.6653], ["O", 0.1585, 0.2118, 0.7371], ["Ti", 0.8635, 0.8163, 0.8469], ["B", 0.1897, 0.1892, 0.9375], ["Ti", 0.3036, 0.2199, 0.7628], ["N", 0.6384, 0.1315, 0.4628], ["O", 0.8067, 0.1679, 0.7952], ["Ti", 0.2717, 0.9429, 0.7894], ["Ti", 0.1837, 0.5057, 0.8017], ["N", 0.108, 0.6168, 0.46], ["O", 0.7169, 0.5707, 0.5349], ["N", 0.0747, 0.2486, 0.9465], ["B", 0.0717, 0.1696, 0.7129], ["N", 0.7132, 0.3403, 0.5623], ["O", 0.5743, 0.1506, 0.9863], ["Ti", 0.0418, 0.0744, 0.8476], ["N", 0.8501, 0.3641, 0.8256], ["B", 0.1794, 0.1065, 0.4926], ["O", 0.1001, 0.9344, 0.9623], ["B", 0.6587, 0.8104, 0.685], ["Ti", 0.9349, 0.6166, 0.6542], ["Ti", 0.3337, 0.9076, 0.5129], ["O", 0.2696, 0.1789, 0.6174], ["N", 0.543, 0.8058, 0.8593], ["N", 0.7141, 0.7287, 0.7162], ["N", 0.6214, 0.481, 0.7262], ["O", 0.3346, 0.4892, 0.5276], ["Ti", 0.7769, 0.3752, 0.6139], ["O", 0.812, 0.8995, 0.5905], ["Ti", 0.6812, 0.2011, 0.5166], ["B", 0.9667, 0.3273, 0.9384], ["N", 0.3203, 0.5687, 0.8294], ["B", 0.5824, 0.3149, 0.8999], ["O", 0.684, 0.8398, 0.6459], ["O", 0.2722, 0.1962, 0.9035], ["O", 0.2244, 0.0252, 0.5206], ["B", 0.5108, 0.5211, 0.71], ["N", 0.563, 0.193, 0.9128], ["O", 0.7088, 0.8907, 0.8217], ["O", 0.8869, 0.8823, 0.4585], ["B", 0.6058, 0.8191, 0.8209], ["O", 0.7914, 0.0889, 0.8823], ["O", 0.1361, 0.0484, 0.8023], ["N", 0.6972, 0.3288, 0.7682], ["O", 0.9836, 0.0931, 0.7286], ["B", 0.8104, 0.0418, 0.9209], ["N", 0.962, 0.4938, 0.4926], ["O", 0.472, 0.9801, 0.9053], ["O", 0.3737, 0.3671, 0.9841], ["B", 0.328, 0.4661, 0.5693], ["Ti", 0.7532, 0.0532, 0.8292], ["O", 0.0536, 0.1927, 0.6713], ["N", 0.0044, 0.6794, 0.9569], ["Ti", 0.8544, 0.0557, 0.5975], ["O", 0.475, 0.3549, 0.8803], ["O", 0.171, 0.5954, 0.7553], ["B", 0.5882, 0.363, 0.5529], ["Ti", 0.4511, 0.6402, 0.787], ["O", 0.3628, 0.8143, 0.5599], ["O", 0.6044, 0.5624, 0.4558], ["Ti", 0.4168, 0.1499, 0.8797], ["B", 0.3029, 0.6958, 0.8412], ["O", 0.239, 0.4223, 0.6771], ["Ti", 0.1426, 0.7233, 0.7229], ["O", 0.5635, 0.8511, 0.7096]]}, "definitions": "The barrier for holes is the channel's valence edge less the insulator's, and that for electrons is the insulator's conduction edge less the channel's. By our own rule, the glass's valence edge passes over one filled level for every 20 anions, which in oxides usually puts it 0.2 to 0.7 eV under the highest, and with nitrogen can put it further. Its conduction edge passes over up to as many empty levels that are spread over fewer than ten atoms.", "run_times": ["r²SCAN and HSE06 on the channel's crystal in our DFT code (8 atoms): 227 s on 16 vCPUs (AMD EPYC).", "melt, quench and vibrations of the glass with PET-MAD, 6 runs (121 atoms): 1,497 to 3,290 s each on 4 vCPUs (AMD EPYC, Intel Xeon).", "r²SCAN relaxation of the glass in our DFT code, 6 runs (121 atoms): 333 to 640 s each on 16 vCPUs (AMD EPYC, Intel Xeon).", "levels of the glass in our DFT code, once with HSE06 and twice with dielectric-dependent PBE0, 6 runs (121 atoms): 340 to 1,457 s each on 16 vCPUs (AMD EPYC, Intel Xeon).", "melt and quench of the insulator on the channel with PET-MAD, 10 runs (248 atoms): 728 to 1,962 s each on 16 vCPUs (AMD EPYC, Intel Xeon).", "r²SCAN relaxation of the stack in our DFT code, 10 runs (248 atoms): 238 to 634 s each on 16 vCPUs (AMD EPYC, Intel Xeon)."]}